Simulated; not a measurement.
{"formula": "CaY2Au4In", "space_group": "R-3m", "property": "Mössbauer parameters", "of": {"nucleus": "197Au"}, "method": {"name": "r²SCAN", "program": "dft", "known_error": "Those of linear gold(I) were 11 to 38% too small, and those of square-planar gold(III) up to 1.9 mm/s off, most of all where the measured one is near zero."}, "notes": ["Spin–orbit coupling is left out, which can move the gradients at and beside Au and In. In our tests it moved some heavy elements' by next to nothing, and Bi's in Bi₂Se₃ by over half.", "The line was fitted to shifts from −1.47 to +2.45 mm/s, so one outside that range may be further off."], "structure": {"cell": {"a": 4.965, "c": 24.755}, "sites": [["Ca", "3a", 0, 0, 0], ["Y", "6c", 0, 0, 0.2449], ["Au", "6c", 0, 0, 0.1217], ["Au", "6c", 0, 0, 0.3739], ["In", "3b", 0, 0, 0.5]], "relaxed_in": "r²SCAN", "starting_structure": "a calculated one from the Alexandria database"}, "values": {"sites": {"Au1": {"isomer_shift_mm_per_s": null, "quadrupole_splitting_mm_per_s": 0.26, "Vzz_1e21_V_per_m2": 2.48, "asymmetry": 0, "Vzz_axis": "along c (along its bonds to Ca and Y)"}, "Au2": {"isomer_shift_mm_per_s": null, "quadrupole_splitting_mm_per_s": -1.16, "Vzz_1e21_V_per_m2": -11.0, "asymmetry": 0, "Vzz_axis": "along c (along its bonds to In and Y)"}}}, "ground_state": {"method": "r²SCAN", "program": "dft", "energy_above_hull_meV_per_atom": 52, "magnetic_order": "none"}, "notes_on_the_results": {"notes": ["The parameters are for atoms at rest. Velocities are for the γ ray of 77.3 keV. The splitting has the sign of eQVzz, for the ground level's tabulated quadrupole moment Q of +547 mb (Stone, IAEA, INDC(NDS)-0833, 2021). A site's number counts its element's sites in the structure's order.", "At Au1 the isomer shift comes out as +5.79 mm/s.", "At Au2 the isomer shift comes out as +6.16 mm/s.", "By Löwdin's projections in the DFT code, Au1's d orbitals hold 9.61 electrons, and dxy + dx²−y² − (dxz + dyz)/2 − dz² is −0.01, with z along the axis of Vzz; Au2's d orbitals hold 9.66 electrons, and dxy + dx²−y² − (dxz + dyz)/2 − dz² is +0.01, with z along the axis of Vzz. These counts move charge from anions to cations, so they compare only between sites with like neighbours, and to about 0.03 electron. A positive imbalance makes Vzz more positive, but uneven p orbitals, which aren't counted, often outweigh it.", "The isomer shift is against a source in Pt, from the density at the nucleus by a straight line that is fitted to the measured shifts of 12 sites. It misses those by nearly a fifth of their range, so the shift isn't given as a value."]}, "run_times": {"this_property": ["r²SCAN single point with electric field gradients (8 atoms, 2,704 k-points): 2.5 min on 4 vCPUs (Intel Xeon).", "r²SCAN single point with electric field gradients on a coarser k-mesh as a check (8 atoms, 1,323 k-points): 29 s on 4 vCPUs (Intel Xeon).", "r²SCAN single point (8 atoms, 500 k-points): 21 s on 4 vCPUs (AMD EPYC).", "Together these used 13 vCPU-minutes."]}}